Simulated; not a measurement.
{"formula": "Mo2C", "space_group": "Pbcn", "property": "lattice thermal conductivity", "of": {"temperature_K": 600}, "method": {"name": "the phonons' Boltzmann equation with three-phonon, four-phonon and isotope scattering but none by electrons, and wave-like tunnelling between branches, on forces from r²SCAN", "program": "The DFT code, phono3py 4.13 and FourPhonon 1.3, with our own scripts for the force constants", "known_error": "In our test on six metals, against the lattice's part in published calculations that have the electrons' scattering, three came within 15% and three were about 2 to 4 times too high, and four carbides and nitrides that we checked for their high values were 4 to 9 times too high."}, "notes": ["The conductivity is a mean over directions, for the perfect lattice as it is at 0 K, whether or not that survives to this temperature.", "The force constants were fitted to the forces in 118 randomly displaced supercells, without the long-range forces of Born charges, which need a gap.", "In r²SCAN the crystal has no gap, or one of under 0.1 eV. Heat that electrons carry, which is most of a good metal's, is left out, and so is their scattering of phonons. In our test, InAs, InSb and black phosphorus, whose calculated gaps are under 0.1 eV, came within 13% of their measured conductivities. Cu, TiC and θ-TaN came within 15% of the lattice's part in published calculations that have that scattering, but W was 4 times as high. Al was about 2 to 3.5 times as high as published even without it.", "The strongest bonds set the cubic forces' share, which says little of a loosely held atom.", "The carriers' medians are weighted by the heat that each mode carries, and that of the free path needn't be the product of the other two. These medians follow whichever modes still carry the heat, so more scattering can raise them.", "Branches are counted from the lowest at each wavevector.", "The phonons' mesh has 693 wavevectors, and a listed mode's share of the heat is that of all its equivalent wavevectors together. The modes nearest Γ also stand for the longer waves that the mesh misses, so their shares, and those of the lowest frequencies, depend on the mesh.", "Tunnelling between branches is in the conductivity, and is left out of the shares of the heat and of the medians. Tunnelling isn't calculated again for any figure in grains, with one isotope or without four-phonon scattering.", "The grains' walls are taken to scatter every phonon.", "The heat capacity and the diffusivity too are the vibrations' alone.", "The supercells' electrons are smeared by 0.2 eV, which weakens any anomaly that comes from the Fermi surface.", "Wavevectors q are in the reciprocal axes of the conventional cell."], "caution": "Some of these results are doubtful; see the notes after them.", "values": {"conductivity_W_per_m_K": 11, "conductivity_by_axis_W_per_m_K": {"a": 10, "b": 11, "c": 12}, "isotopically_pure_conductivity_W_per_m_K": 14, "conductivity_in_100_nm_grains_W_per_m_K": 7.9, "lattice_thermal_diffusivity_mm2_per_s": 3.6, "isochoric_heat_capacity_MJ_per_m3_K": 3.11, "heat_carriers": {"median_free_path_nm": 31, "median_speed_km_per_s": 2.9, "median_lifetime_ps": 12, "percent_of_heat_capacity_that_carries_half_the_heat": 2.3}, "frequency_below_which_heat_is_carried_cm-1": {"50%": 110, "90%": 222}, "percent_of_heat_by_frequency_cm-1": {"0 to 50": 9, "50 to 75": 12, "75 to 100": 17, "100 to 125": 28, "125 to 150": 10, "150 to 175": 7, "175 to 200": 4, "200 to 225": 4, "225 to 250": 5, "over 250": 5}, "percent_of_heat_by_branch": {"1": 22, "2": 19, "3": 27, "4": 4, "5": 1, "6": 2, "7 to 36": 26}, "modes_that_carry_the_most_heat": [{"branch": 3, "at": "q = (1/11, 1/7, 1/9)", "equivalent_wavevectors": 8, "frequency_cm-1": 91, "speed_km_per_s": 6.5, "lifetime_ps": 15, "percent_of_heat": 2.7}, {"branch": 3, "at": "q = (1/11, 0, 0)", "equivalent_wavevectors": 2, "frequency_cm-1": 47, "speed_km_per_s": 7.1, "lifetime_ps": 35, "percent_of_heat": 2.0}, {"branch": 3, "at": "q = (1/11, 0, 1/9)", "equivalent_wavevectors": 4, "frequency_cm-1": 72, "speed_km_per_s": 6.9, "lifetime_ps": 18, "percent_of_heat": 1.9}, {"branch": 3, "at": "q = (0, 1/7, 1/9)", "equivalent_wavevectors": 4, "frequency_cm-1": 77, "speed_km_per_s": 6.9, "lifetime_ps": 15, "percent_of_heat": 1.7}, {"branch": 3, "at": "q = (2/11, 1/7, 1/9)", "equivalent_wavevectors": 8, "frequency_cm-1": 115, "speed_km_per_s": 4.9, "lifetime_ps": 17, "percent_of_heat": 1.5}, {"branch": 3, "at": "q = (0, 1/7, 0)", "equivalent_wavevectors": 2, "frequency_cm-1": 57, "speed_km_per_s": 7.1, "lifetime_ps": 18, "percent_of_heat": 1.4}, {"branch": 3, "at": "q = (0, 0, 1/9)", "equivalent_wavevectors": 2, "frequency_cm-1": 53, "speed_km_per_s": 7.2, "lifetime_ps": 20, "percent_of_heat": 1.4}, {"branch": 3, "at": "q = (1/11, 1/7, 0)", "equivalent_wavevectors": 4, "frequency_cm-1": 76, "speed_km_per_s": 6.9, "lifetime_ps": 12, "percent_of_heat": 1.4}], "heat_capacity_weighted_anharmonic_linewidth_percent_of_frequency": 0.39, "cubic_forces_at_classical_thermal_displacements_percent_of_harmonic": 19, "four_phonon_percent_of_heat_carrying_phonons_scattering": 9, "tunnelling_percent_of_conductivity": 1}, "structure": {"cell": {"a": 4.722, "b": 6.056, "c": 5.209}, "sites": [["Mo", "8d", 0.2455, 0.1223, 0.0794], ["C", "4c", 0, 0.3776, 0.25]], "relaxed_in": "r²SCAN", "starting_structure": "a calculated one from the Materials Project"}, "ground_state": {"method": "r²SCAN", "program": "dft", "energy_above_hull_meV_per_atom": 0, "magnetic_order": "none"}, "notes_on_the_results": {"notes": ["Its phonons live so long that scattering by electrons, which is left out, may well dominate. So the conductivity may be several times too high, and fall too fast with temperature.", "The conductivity would be 13% higher without four-phonon scattering, and 1% higher in the relaxation-time approximation.", "Our own correction for the longest sound waves, which phono3py's mesh samples poorly, gives 8% of the conductivity.", "A separate calculation of its harmonic spectrum, by frozen waves, found no imaginary mode at its own wavevectors."]}, "run_times": {"this_property": ["Drawing of randomly displaced supercells: 3 s on 4 vCPUs (Intel Xeon).", "r²SCAN single point, 122 runs: from 15 s (36 atoms, 48 k-points) to 4.1 min (60 atoms, 80 k-points) on 16 vCPUs, summing to 88 min.", "phono3py and FourPhonon, phonon Boltzmann transport with three-phonon scattering and randomly sampled four-phonon processes, after a fit of force constants to given forces (12 atoms, 693 three-phonon q-points): 2.5 min on 16 vCPUs (Intel Xeon).", "Together these used 24 vCPU-hours."]}}